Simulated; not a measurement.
{"material": "amorphous Hf₀.₆P₀.₄O₂.₂ on Si", "family": "amorphous insulators on silicon, germanium and other cubic channels", "design": {"channel": "Si", "host": "Hf", "guest": "P", "share": 0.4, "nitrogen": 0}, "what": "one periodic stack of amorphous Hf₀.₆P₀.₄O₂.₂ and Si(001), with two interfaces", "formula": "Hf21O93P14Si88", "method": "A stack is periodic, with two abrupt interfaces on Si(001), and has no native oxide, interlayer, hydrogen or fixed charge. The insulator has just enough extra anions to take the electrons of the faces' cut bonds. The insulator was melted and quenched between the faces by the learned potential PET-MAD, with every mass set to 25 u, under restraints that keep the channel whole, its back bonds free of anions, the anions apart and the film unpolarised. Then r²SCAN relaxed it for up to about eight steps at one k-point, with the channel's inner planes held, and lined up the two sides by the potentials at their atoms. The insulator's edges are medians over 6 cells of the glass alone, which PET-MAD quenched and r²SCAN relaxed. They are from PBE0 with 1/ε∞ of exact exchange, in one snapshot of PET-MAD's zero-point and 300 K vibrations. The channel's edges are HSE06's at r²SCAN's lattice, with the valence edge raised as spin–orbit coupling raises r²SCAN's. The code is our DFT code, but for the channel's lattice and spin–orbit shift and the glass's ε∞, which are VASP's.", "check_against_measurements": {"summary": "This method failed its check, against internal photoemission from one group on 12 channels and photoemission from seven groups on silicon. Between channels, a change in the insulator's conduction edge over the channel's valence edge was 0.68 eV off (root mean square), where 0.5 was allowed and predicting no change gives 0.70. A change of insulator was 0.69 eV off for electrons, against 0.64, and 0.87 for holes, against 0.92. Without silica, both were about twice as far off as predicting no change. Against internal photoemission, the conduction edges of insulators other than silica lay 0.5 eV too low on silicon, on average, and 0.5 eV too high on germanium. Barriers for holes were 0.7 eV too high on average, and Al₂O₃'s and HfO₂'s on silicon 0.9 to 2.3 eV too high. Nine of the alloy channels weren't compared, SiGe among them. The channel's gap, which the barrier for electrons subtracts, is unchecked, as are the density, the permittivity and the bonds.", "properties": {}}, "caveats": ["The potential feels no long-range field, and it sets where the ions near the interface end up, and so the interface's dipole. Melting eight pairs again in r²SCAN moved their mean barriers by up to 0.7 eV, and the standard errors leave that out.", "A stack has a gap if r²SCAN gives it over 0.3 eV at its one k-point. The others are averaged in, and the mean is unsound if they are the majority.", "By our own rule, a cell is partly crystallised if its cations' strongest Bragg peak is over half a perfect crystal's. Glassy ones have 0.15 to 0.4 of it, and some lie between.", "The hybrid's gaps of these glasses can miss those of real films by about 2 eV either way. Silica's is 9.9 eV against a measured 8.9 (Afanas'ev and Stesmans, 2000)."], "against_photoemission": "This very pair wasn't compared. In the check's HfO₂ on Si, the insulator's conduction edge over the channel's valence edge is 0.65 eV below the median of 3 series of measurements (whose values span 0.1 eV), and the barrier for holes is 1.12 eV above the median of 6 series of measurements (whose values span 0.6 eV). In the check's Hf₀.₇Si₀.₃O₂ on Si, the insulator's conduction edge over the channel's valence edge is 0.37 eV below the median of 2 series of measurements (whose values span 0.5 eV), and the barrier for holes is 1.20 eV above the median of 2 series of measurements (whose values span 0.6 eV). In the check's Hf₀.₉Si₀.₁O₂ on Si, the insulator's conduction edge over the channel's valence edge is 0.25 eV below one group's measured value, and the barrier for holes is 0.63 eV above one group's measured value. This design may miss by another amount.", "this_stack": {"electron_barrier_ev": 1.624, "hole_barrier_ev": 4.833, "r2scan_gap_at_one_k_point_ev": 0.64}, "mean_of_all_stacks": {"electron_barrier_ev": 2.097, "hole_barrier_ev": 4.358, "percent_with_a_gap": 60.0}, "partly_crystallised": false, "strongest_bragg_peak_of_the_cations": 0.23, "mean_atom_of_the_channel_faces": {"bonds_to_insulator_anions": 2.188, "bonds_to_insulator_cations": 0.0, "bonds_along_the_face": 0.0, "share_with_under_four_bonds": 0.0}, "largest_force_left_ev_angstrom": 0.435, "quench_ps": 14.1, "structure_from_learned_potential": {"lattice_angstrom": [[10.88, 0.0, 0.0], [0.0, 10.88, 0.0], [0.0, 0.0, 33.464]], "sites_fractional": [["Si", 0.9912, 0.0995, 0.4236], ["Si", 0.2287, 0.2311, 0.4031], ["Si", 0.014, 0.5046, 0.4034], ["Si", 0.2126, 0.7187, 0.4103], ["Si", 0.5184, 0.0232, 0.4112], ["Si", 0.7131, 0.2413, 0.4048], ["Si", 0.522, 0.5287, 0.4141], ["Si", 0.7348, 0.7298, 0.4075], ["Si", 0.1247, 0.3713, 0.3622], ["Si", 0.3771, 0.1217, 0.3668], ["Si", 0.1368, 0.8534, 0.3615], ["Si", 0.3728, 0.6274, 0.3705], ["Si", 0.6101, 0.3854, 0.3665], ["Si", 0.8685, 0.1383, 0.3672], ["Si", 0.6242, 0.8773, 0.3697], ["Si", 0.8702, 0.6189, 0.3658], ["Si", 0.996, 0.2504, 0.3238], ["Si", 0.2509, 0.9983, 0.3259], ["Si", 0.9937, 0.7463, 0.3249], ["Si", 0.2546, 0.5019, 0.326], ["Si", 0.4959, 0.2506, 0.3255], ["Si", 0.7513, 0.9987, 0.3274], ["Si", 0.4978, 0.7524, 0.3278], ["Si", 0.7463, 0.4962, 0.3252], ["Si", 0.125, 0.125, 0.2845], ["Si", 0.375, 0.375, 0.2845], ["Si", 0.125, 0.625, 0.2845], ["Si", 0.375, 0.875, 0.2845], ["Si", 0.625, 0.125, 0.2845], ["Si", 0.875, 0.375, 0.2845], ["Si", 0.625, 0.625, 0.2845], ["Si", 0.875, 0.875, 0.2845], ["Si", 0.0, 0.0, 0.2438], ["Si", 0.25, 0.25, 0.2438], ["Si", 0.0, 0.5, 0.2438], ["Si", 0.25, 0.75, 0.2438], ["Si", 0.5, 0.0, 0.2438], ["Si", 0.75, 0.25, 0.2438], ["Si", 0.5, 0.5, 0.2438], ["Si", 0.75, 0.75, 0.2438], ["Si", 0.125, 0.375, 0.2032], ["Si", 0.375, 0.125, 0.2032], ["Si", 0.125, 0.875, 0.2032], ["Si", 0.375, 0.625, 0.2032], ["Si", 0.625, 0.375, 0.2032], ["Si", 0.875, 0.125, 0.2032], ["Si", 0.625, 0.875, 0.2032], ["Si", 0.875, 0.625, 0.2032], ["Si", 0.0, 0.25, 0.1626], ["Si", 0.25, 0.0, 0.1626], ["Si", 0.0, 0.75, 0.1626], ["Si", 0.25, 0.5, 0.1626], ["Si", 0.5, 0.25, 0.1626], ["Si", 0.75, 0.0, 0.1626], ["Si", 0.5, 0.75, 0.1626], ["Si", 0.75, 0.5, 0.1626], ["Si", 0.125, 0.125, 0.1219], ["Si", 0.375, 0.375, 0.1219], ["Si", 0.125, 0.625, 0.1219], ["Si", 0.375, 0.875, 0.1219], ["Si", 0.625, 0.125, 0.1219], ["Si", 0.875, 0.375, 0.1219], ["Si", 0.625, 0.625, 0.1219], ["Si", 0.875, 0.875, 0.1219], ["Si", 0.0028, 0.9974, 0.0821], ["Si", 0.2522, 0.2494, 0.0792], ["Si", 0.9953, 0.5015, 0.0803], ["Si", 0.2589, 0.7431, 0.0831], ["Si", 0.5021, 0.9982, 0.0804], ["Si", 0.7564, 0.2494, 0.0811], ["Si", 0.4985, 0.4984, 0.0807], ["Si", 0.7486, 0.7523, 0.081], ["Si", 0.1275, 0.3819, 0.04], ["Si", 0.3786, 0.1227, 0.0379], ["Si", 0.1346, 0.871, 0.0457], ["Si", 0.3857, 0.6324, 0.0393], ["Si", 0.6297, 0.3754, 0.0414], ["Si", 0.8837, 0.1214, 0.0405], ["Si", 0.6195, 0.866, 0.0394], ["Si", 0.8685, 0.6275, 0.0388], ["Si", 0.0113, 0.248, 0.0007], ["Si", 0.2797, 0.9595, 0.0026], ["Si", 0.0242, 0.7375, 0.0057], ["Si", 0.2302, 0.534, 0.0012], ["Si", 0.5323, 0.228, 0.001], ["Si", 0.7366, 0.0128, 0.0028], ["Si", 0.4943, 0.7515, 0.9835], ["Si", 0.7069, 0.5371, 0.9994], ["Hf", 0.3865, 0.0848, 0.871], ["Hf", 0.5579, 0.3229, 0.9056], ["O", 0.1812, 0.0066, 0.6004], ["O", 0.37, 0.4366, 0.6426], ["O", 0.9081, 0.4177, 0.9049], ["O", 0.3375, 0.8507, 0.6267], ["O", 0.6689, 0.4598, 0.8683], ["O", 0.1599, 0.305, 0.7193], ["O", 0.2776, 0.4876, 0.9555], ["O", 0.3799, 0.9657, 0.5612], ["P", 0.4697, 0.0238, 0.7748], ["P", 0.8278, 0.3649, 0.9375], ["O", 0.2091, 0.2335, 0.6021], ["P", 0.1472, 0.0972, 0.9355], ["O", 0.3902, 0.0166, 0.7377], ["O", 0.6495, 0.3306, 0.6985], ["P", 0.3595, 0.5609, 0.9253], ["O", 0.1208, 0.6316, 0.9898], ["O", 0.0609, 0.831, 0.8834], ["O", 0.8677, 0.1605, 0.7827], ["O", 0.51, 0.2367, 0.652], ["Hf", 0.0188, 0.2584, 0.7514], ["O", 0.7501, 0.914, 0.8827], ["O", 0.4384, 0.4721, 0.8103], ["O", 0.4482, 0.7226, 0.7223], ["O", 0.0365, 0.1356, 0.6407], ["O", 0.9934, 0.568, 0.8384], ["P", 0.1706, 0.1221, 0.6262], ["O", 0.5708, 0.5616, 0.6864], ["O", 0.9713, 0.8296, 0.4968], ["O", 0.112, 0.609, 0.4183], ["Hf", 0.0512, 0.677, 0.723], ["O", 0.9357, 0.6896, 0.6806], ["O", 0.9739, 0.8214, 0.7441], ["O", 0.3586, 0.5089, 0.7238], ["O", 0.5122, 0.6906, 0.8328], ["O", 0.2409, 0.158, 0.9077], ["Hf", 0.9315, 0.9784, 0.7778], ["O", 0.6259, 0.1108, 0.9872], ["O", 0.4049, 0.6756, 0.9465], ["O", 0.9621, 0.2045, 0.457], ["P", 0.3286, 0.6426, 0.7297], ["O", 0.4147, 0.4, 0.5482], ["O", 0.4576, 0.261, 0.8551], ["O", 0.9553, 0.4332, 0.4417], ["O", 0.2047, 0.8148, 0.5641], ["P", 0.8768, 0.892, 0.47], ["O", 0.3841, 0.197, 0.5029], ["O", 0.2413, 0.779, 0.452], ["Hf", 0.37, 0.0224, 0.5029], ["O", 0.1153, 0.1933, 0.9692], ["O", 0.2441, 0.9646, 0.8639], ["O", 0.1072, 0.098, 0.7529], ["P", 0.1712, 0.5476, 0.5309], ["O", 0.5142, 0.1322, 0.9133], ["O", 0.0277, 0.3668, 0.8011], ["O", 0.2751, 0.3094, 0.4401], ["O", 0.7452, 0.2199, 0.6362], ["O", 0.5029, 0.3117, 0.9624], ["Hf", 0.7269, 0.2159, 0.7479], ["Hf", 0.1523, 0.7893, 0.5055], ["O", 0.5182, 0.9482, 0.8683], ["O", 0.1862, 0.4179, 0.5118], ["Hf", 0.8368, 0.571, 0.8747], ["O", 0.9629, 0.9593, 0.4375], ["O", 0.4735, 0.4688, 0.4547], ["O", 0.2748, 0.6296, 0.5148], ["Hf", 0.8716, 0.1073, 0.6657], ["O", 0.2262, 0.6883, 0.7023], ["O", 0.9984, 0.5502, 0.7614], ["P", 0.5835, 0.6642, 0.7166], ["O", 0.6324, 0.3481, 0.7819], ["O", 0.9055, 0.3143, 0.9719], ["O", 0.6061, 0.6355, 0.985], ["O", 0.5184, 0.903, 0.7891], ["O", 0.1367, 0.1141, 0.4142], ["O", 0.2059, 0.9674, 0.4992], ["O", 0.4024, 0.2743, 0.7365], ["P", 0.1451, 0.8748, 0.85], ["Hf", 0.6222, 0.9815, 0.9217], ["O", 0.3885, 0.0985, 0.8062], ["O", 0.785, 0.9767, 0.9568], ["P", 0.96, 0.4908, 0.8017], ["Hf", 0.2603, 0.1531, 0.7208], ["Hf", 0.6488, 0.8452, 0.834], ["O", 0.7514, 0.4737, 0.9551], ["O", 0.4607, 0.9758, 0.4525], ["Hf", 0.3589, 0.3712, 0.4904], ["O", 0.2143, 0.7653, 0.8326], ["O", 0.184, 0.5225, 0.5771], ["Hf", 0.8345, 0.8369, 0.6937], ["O", 0.9787, 0.8254, 0.9703], ["O", 0.8209, 0.473, 0.803], ["O", 0.6736, 0.1127, 0.6947], ["O", 0.6181, 0.1341, 0.4193], ["O", 0.0284, 0.0483, 0.9185], ["O", 0.8403, 0.9392, 0.6467], ["O", 0.8703, 0.008, 0.7188], ["P", 0.8908, 0.3297, 0.4702], ["O", 0.2862, 0.5942, 0.8875], ["O", 0.8168, 0.7829, 0.4447], ["O", 0.6255, 0.6178, 0.757], ["P", 0.6402, 0.2228, 0.6666], ["Hf", 0.914, 0.8751, 0.9186], ["O", 0.3775, 0.855, 0.9924], ["Hf", 0.4655, 0.2934, 0.7947], ["P", 0.2877, 0.8975, 0.5891], ["O", 0.7379, 0.6779, 0.8358], ["Hf", 0.3018, 0.3923, 0.5907], ["O", 0.6629, 0.7712, 0.7026], ["O", 0.2182, 0.9939, 0.958], ["O", 0.0621, 0.9362, 0.8184], ["O", 0.2834, 0.6579, 0.7723], ["O", 0.8805, 0.2543, 0.7117], ["O", 0.7634, 0.3113, 0.445], ["Hf", 0.6301, 0.5342, 0.8136], ["O", 0.2512, 0.1097, 0.664], ["O", 0.631, 0.6305, 0.4231], ["O", 0.5632, 0.8431, 0.9501], ["O", 0.7846, 0.9742, 0.4871], ["Hf", 0.4648, 0.4013, 0.6886], ["O", 0.7784, 0.9133, 0.7985], ["O", 0.0549, 0.6184, 0.5221], ["O", 0.4625, 0.4798, 0.9101], ["Hf", 0.3447, 0.6334, 0.8308], ["O", 0.8572, 0.7014, 0.9113], ["O", 0.5773, 0.1198, 0.7716], ["O", 0.7365, 0.2697, 0.9222]]}, "structure_after_r2scan": {"lattice_angstrom": [[10.88, 0.0, 0.0], [0.0, 10.88, 0.0], [0.0, 0.0, 33.464]], "sites_fractional": [["Si", 0.9873, 0.0962, 0.4209], ["Si", 0.2275, 0.2267, 0.403], ["Si", 0.0137, 0.5008, 0.403], ["Si", 0.2068, 0.7196, 0.4089], ["Si", 0.5205, 0.0211, 0.4108], ["Si", 0.7133, 0.2395, 0.404], ["Si", 0.5203, 0.5251, 0.4127], ["Si", 0.7328, 0.7248, 0.4066], ["Si", 0.126, 0.3693, 0.3626], ["Si", 0.3782, 0.1198, 0.3675], ["Si", 0.1319, 0.8569, 0.3611], ["Si", 0.3708, 0.6276, 0.3699], ["Si", 0.6101, 0.3835, 0.3657], ["Si", 0.8662, 0.1369, 0.365], ["Si", 0.6246, 0.8752, 0.37], ["Si", 0.8695, 0.6152, 0.366], ["Si", 0.9967, 0.2507, 0.3236], ["Si", 0.2513, 0.999, 0.3259], ["Si", 0.9912, 0.7446, 0.3248], ["Si", 0.2534, 0.5008, 0.3257], ["Si", 0.4949, 0.2488, 0.3254], ["Si", 0.7491, 0.9963, 0.3268], ["Si", 0.4979, 0.7519, 0.3276], ["Si", 0.7458, 0.4955, 0.3247], ["Si", 0.125, 0.125, 0.2845], ["Si", 0.375, 0.375, 0.2845], ["Si", 0.125, 0.625, 0.2845], ["Si", 0.375, 0.875, 0.2845], ["Si", 0.625, 0.125, 0.2845], ["Si", 0.875, 0.375, 0.2845], ["Si", 0.625, 0.625, 0.2845], ["Si", 0.875, 0.875, 0.2845], ["Si", 0.0, 0.0, 0.2438], ["Si", 0.25, 0.25, 0.2438], ["Si", 0.0, 0.5, 0.2438], ["Si", 0.25, 0.75, 0.2438], ["Si", 0.5, 0.0, 0.2438], ["Si", 0.75, 0.25, 0.2438], ["Si", 0.5, 0.5, 0.2438], ["Si", 0.75, 0.75, 0.2438], ["Si", 0.125, 0.375, 0.2032], ["Si", 0.375, 0.125, 0.2032], ["Si", 0.125, 0.875, 0.2032], ["Si", 0.375, 0.625, 0.2032], ["Si", 0.625, 0.375, 0.2032], ["Si", 0.875, 0.125, 0.2032], ["Si", 0.625, 0.875, 0.2032], ["Si", 0.875, 0.625, 0.2032], ["Si", 0.0, 0.25, 0.1626], ["Si", 0.25, 0.0, 0.1626], ["Si", 0.0, 0.75, 0.1626], ["Si", 0.25, 0.5, 0.1626], ["Si", 0.5, 0.25, 0.1626], ["Si", 0.75, 0.0, 0.1626], ["Si", 0.5, 0.75, 0.1626], ["Si", 0.75, 0.5, 0.1626], ["Si", 0.125, 0.125, 0.1219], ["Si", 0.375, 0.375, 0.1219], ["Si", 0.125, 0.625, 0.1219], ["Si", 0.375, 0.875, 0.1219], ["Si", 0.625, 0.125, 0.1219], ["Si", 0.875, 0.375, 0.1219], ["Si", 0.625, 0.625, 0.1219], ["Si", 0.875, 0.875, 0.1219], ["Si", 0.0013, 0.9995, 0.082], ["Si", 0.2487, 0.2513, 0.0796], ["Si", 0.9953, 0.5021, 0.0806], ["Si", 0.2571, 0.7446, 0.083], ["Si", 0.5012, 0.9989, 0.081], ["Si", 0.7565, 0.2508, 0.0811], ["Si", 0.497, 0.4995, 0.0809], ["Si", 0.748, 0.7539, 0.0811], ["Si", 0.1252, 0.3838, 0.0391], ["Si", 0.3738, 0.1226, 0.0395], ["Si", 0.131, 0.8722, 0.0456], ["Si", 0.3851, 0.6339, 0.039], ["Si", 0.6297, 0.3767, 0.0419], ["Si", 0.8845, 0.1255, 0.0395], ["Si", 0.6194, 0.8695, 0.0393], ["Si", 0.8702, 0.6294, 0.0396], ["Si", 0.008, 0.2541, 0.999], ["Si", 0.2769, 0.9617, 0.0038], ["Si", 0.0238, 0.738, 0.0052], ["Si", 0.2289, 0.5365, 0.0023], ["Si", 0.5272, 0.2268, 0.0042], ["Si", 0.7341, 0.0179, 0.004], ["Si", 0.498, 0.7572, 0.9883], ["Si", 0.7092, 0.5402, 0.0015], ["Hf", 0.3792, 0.085, 0.8698], ["Hf", 0.5384, 0.3173, 0.9113], ["O", 0.1603, 0.0315, 0.5938], ["O", 0.3796, 0.4443, 0.6442], ["O", 0.8992, 0.4292, 0.9022], ["O", 0.2968, 0.8685, 0.6281], ["O", 0.6767, 0.4892, 0.8627], ["O", 0.1689, 0.3177, 0.7044], ["O", 0.279, 0.492, 0.9563], ["O", 0.3658, 0.965, 0.5621], ["P", 0.4847, 0.062, 0.7759], ["P", 0.8231, 0.3751, 0.9357], ["O", 0.1975, 0.2546, 0.6044], ["P", 0.1409, 0.0986, 0.9365], ["O", 0.4165, 0.0558, 0.7365], ["O", 0.6211, 0.3522, 0.7036], ["P", 0.3618, 0.5691, 0.9277], ["O", 0.1211, 0.6337, 0.9889], ["O", 0.0412, 0.8582, 0.8765], ["O", 0.8774, 0.1815, 0.775], ["O", 0.465, 0.2241, 0.6743], ["Hf", 0.0301, 0.271, 0.7377], ["O", 0.7469, 0.9285, 0.8836], ["O", 0.4129, 0.5037, 0.8165], ["O", 0.4582, 0.7684, 0.7134], ["O", 0.0133, 0.1563, 0.6361], ["O", 0.9646, 0.557, 0.8254], ["P", 0.1492, 0.1375, 0.6237], ["O", 0.5666, 0.5799, 0.6908], ["O", 0.9639, 0.8384, 0.4965], ["O", 0.11, 0.6073, 0.4175], ["Hf", 0.053, 0.7109, 0.7173], ["O", 0.9585, 0.7373, 0.6701], ["O", 0.9528, 0.8327, 0.7415], ["O", 0.3329, 0.5726, 0.7205], ["O", 0.5074, 0.7219, 0.8397], ["O", 0.2267, 0.1469, 0.9038], ["Hf", 0.9333, 0.9998, 0.7726], ["O", 0.6211, 0.1134, 0.9861], ["O", 0.4125, 0.6791, 0.9487], ["O", 0.9608, 0.1989, 0.4554], ["P", 0.3384, 0.7085, 0.7319], ["O", 0.4086, 0.3962, 0.5493], ["O", 0.4435, 0.2699, 0.8586], ["O", 0.9597, 0.4285, 0.4421], ["O", 0.177, 0.8301, 0.5635], ["P", 0.8693, 0.8918, 0.4678], ["O", 0.3921, 0.1931, 0.5031], ["O", 0.2323, 0.7815, 0.4507], ["Hf", 0.3752, 0.0197, 0.503], ["O", 0.1174, 0.2031, 0.9678], ["O", 0.2546, 0.9401, 0.8571], ["O", 0.128, 0.1194, 0.7452], ["P", 0.1754, 0.5602, 0.5294], ["O", 0.4926, 0.1322, 0.9162], ["O", 0.0547, 0.3812, 0.7861], ["O", 0.2685, 0.2995, 0.4421], ["O", 0.6833, 0.228, 0.6412], ["O", 0.4858, 0.3116, 0.9663], ["Hf", 0.7361, 0.2814, 0.7532], ["Hf", 0.145, 0.7998, 0.5038], ["O", 0.5197, 0.9636, 0.8676], ["O", 0.1938, 0.434, 0.5087], ["Hf", 0.8359, 0.5837, 0.8702], ["O", 0.9557, 0.9559, 0.4347], ["O", 0.4717, 0.4624, 0.4533], ["O", 0.2759, 0.6506, 0.5168], ["Hf", 0.8453, 0.1396, 0.6623], ["O", 0.2267, 0.7747, 0.7148], ["O", 0.003, 0.5696, 0.7506], ["P", 0.5854, 0.6933, 0.7162], ["O", 0.6076, 0.3985, 0.7856], ["O", 0.9037, 0.3104, 0.9668], ["O", 0.6124, 0.6408, 0.9866], ["O", 0.5425, 0.9423, 0.7876], ["O", 0.1332, 0.1091, 0.4116], ["O", 0.2096, 0.9738, 0.4968], ["O", 0.3781, 0.3184, 0.7443], ["P", 0.1338, 0.8784, 0.8434], ["Hf", 0.6146, 0.9875, 0.9242], ["O", 0.3874, 0.1145, 0.8066], ["O", 0.7804, 0.9789, 0.9578], ["P", 0.9618, 0.4879, 0.7862], ["Hf", 0.2784, 0.1715, 0.7131], ["Hf", 0.6576, 0.8693, 0.834], ["O", 0.7546, 0.4813, 0.9566], ["O", 0.4639, 0.9726, 0.4524], ["Hf", 0.3599, 0.3656, 0.4896], ["O", 0.1703, 0.751, 0.8269], ["O", 0.1846, 0.5312, 0.5757], ["Hf", 0.8392, 0.8657, 0.6853], ["O", 0.9797, 0.8206, 0.9679], ["O", 0.8316, 0.4397, 0.777], ["O", 0.6744, 0.138, 0.7066], ["O", 0.6195, 0.1328, 0.4193], ["O", 0.0179, 0.0524, 0.9223], ["O", 0.8049, 0.9755, 0.6419], ["O", 0.8948, 0.0297, 0.71], ["P", 0.8923, 0.3247, 0.4692], ["O", 0.2872, 0.6126, 0.8909], ["O", 0.8153, 0.7765, 0.4443], ["O", 0.6089, 0.6603, 0.7594], ["P", 0.6041, 0.2286, 0.6788], ["Hf", 0.9079, 0.8843, 0.9195], ["O", 0.3771, 0.8624, 0.992], ["Hf", 0.4498, 0.3229, 0.7998], ["P", 0.2609, 0.9116, 0.5883], ["O", 0.7398, 0.6974, 0.8298], ["Hf", 0.3009, 0.4046, 0.5925], ["O", 0.6811, 0.7811, 0.7], ["O", 0.2134, 0.9981, 0.9591], ["O", 0.0722, 0.9558, 0.8103], ["O", 0.3463, 0.7225, 0.7762], ["O", 0.8729, 0.2863, 0.7058], ["O", 0.7657, 0.3108, 0.4437], ["Hf", 0.604, 0.5724, 0.8159], ["O", 0.2253, 0.1052, 0.6609], ["O", 0.6283, 0.627, 0.4228], ["O", 0.5619, 0.8469, 0.9504], ["O", 0.7735, 0.974, 0.4827], ["Hf", 0.4416, 0.4367, 0.6965], ["O", 0.7897, 0.9431, 0.7995], ["O", 0.0555, 0.6239, 0.5197], ["O", 0.461, 0.4841, 0.9105], ["Hf", 0.3374, 0.666, 0.8354], ["O", 0.8533, 0.7115, 0.9074], ["O", 0.5794, 0.1729, 0.7784], ["O", 0.7239, 0.2861, 0.9199]]}, "definitions": "The barrier for holes is the channel's valence edge less the insulator's, and that for electrons is the insulator's conduction edge less the channel's. By our own rule, the glass's valence edge passes over one filled level for every 20 anions, which in oxides usually puts it 0.2 to 0.7 eV under the highest, and with nitrogen can put it further. Its conduction edge passes over up to as many empty levels that are spread over fewer than ten atoms.", "run_times": ["r²SCAN and HSE06 on the channel's crystal in our DFT code (8 atoms): 26 s on 16 vCPUs (Intel Xeon).", "melt, quench and vibrations of the glass with PET-MAD, 6 runs (96 atoms): 1,953 to 2,842 s each on 4 vCPUs (AMD EPYC).", "r²SCAN relaxation of the glass in our DFT code, 6 runs (96 atoms): 174 to 412 s each on 16 vCPUs (AMD EPYC, Intel Xeon).", "levels of the glass in our DFT code, once with HSE06 and twice with dielectric-dependent PBE0, 6 runs (96 atoms): 383 to 641 s each on 16 vCPUs (AMD EPYC, Intel Xeon).", "melt and quench of the insulator on the channel with PET-MAD, 10 runs (216 atoms): 699 to 1,502 s each on 16 vCPUs (AMD EPYC, Intel Xeon).", "r²SCAN relaxation of the stack in our DFT code, 10 runs (216 atoms): 139 to 702 s each on 16 vCPUs (AMD EPYC, Intel Xeon)."]}